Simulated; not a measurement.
{"formula": "LiAg3Ru2O6", "space_group": "C2/m", "property": "lattice thermal conductivity", "of": {"temperature_K": 600}, "method": {"name": "the phonons' Boltzmann equation with three-phonon, four-phonon and isotope scattering but none by electrons or spins, and wave-like tunnelling between branches, on forces from r²SCAN", "program": "The DFT code, phono3py 4.13 and FourPhonon 1.3, with our own scripts for the force constants", "known_error": "In our test on six metals, against the lattice's part in published calculations that have the electrons' scattering, three came within 15% and three were about 2 to 4 times too high, and four carbides and nitrides that we checked for their high values were 4 to 9 times too high."}, "notes": ["The conductivity is a mean over directions, for the perfect lattice as it is at 0 K, whether or not that survives to this temperature.", "The force constants were fitted to the forces in 118 randomly displaced supercells, without the long-range forces of Born charges, which need a gap.", "The forces are those of the ferromagnetic state that was calculated, at 0 K. Heat that the spins carry is left out, and so is their scattering of phonons. That scattering would lower the lattice's part, above all where the spins are disordered.", "In r²SCAN the crystal has no gap, or one of under 0.1 eV. Heat that electrons carry, which is most of a good metal's, is left out, and so is their scattering of phonons. In our test, InAs, InSb and black phosphorus, whose calculated gaps are under 0.1 eV, came within 13% of their measured conductivities. Cu, TiC and θ-TaN came within 15% of the lattice's part in published calculations that have that scattering, but W was 4 times as high. Al was about 2 to 3.5 times as high as published even without it. TiN, HfN, TaC and NbC, which were checked for their high values, were 4 to 9 times as high as published lattice parts.", "The strongest bonds set the cubic forces' share, which says little of a loosely held atom.", "The carriers' medians are weighted by the heat that each mode carries, and that of the free path needn't be the product of the other two. These medians follow whichever modes still carry the heat, so more scattering can raise them.", "The carriers' speed along a direction is only its part that way, and the figures that name no direction are of the mean.", "Branches are counted from the lowest at each wavevector.", "The phonons' mesh has 770 wavevectors, and a listed mode's share of the heat is that of all its equivalent wavevectors together. The modes nearest Γ also stand for the longer waves that the mesh misses, so their shares, and those of the lowest frequencies, depend on the mesh. The four-phonon rates are sampled at random, so the lifetime and share of a mode that is scattered mostly that way can be far off.", "Tunnelling between branches is in the conductivity, and is left out of the shares of the heat and of the medians.", "An element's sites are numbered in the order in which the structure lists them.", "The heat capacity and the diffusivity too are the vibrations' alone.", "The supercells' electrons are smeared by 0.2 eV, which weakens any anomaly that comes from the Fermi surface.", "Wavevectors q are in the reciprocal axes of the conventional cell.", "The remaining notes are on the crystal's structure and ground state.", "Without a U, r²SCAN can turn an insulating oxide or halide with moments into a metal.", "r²SCAN can give a metal moments that are too large, or that the real one lacks, and can choose the wrong order."], "caution": "Some of these results are doubtful; see the notes after them.", "values": {"conductivity_W_per_m_K": 4.1, "conductivity_by_axis_W_per_m_K": {"a": 2.8, "b": 2.8, "c": 6.5}, "principal_conductivities_W_per_m_K": [2.8, 2.8, 6.7], "isotopically_pure_conductivity_W_per_m_K": 4.1, "conductivity_in_100_nm_grains_W_per_m_K": 3.1, "conductivity_by_axis_within_one_100_nm_grain_W_per_m_K": {"a": 2.4, "b": 2.3, "c": 4.5}, "frequency_below_which_heat_is_carried_in_100_nm_grains_cm-1": {"50%": 68, "90%": 199}, "percent_of_heat_by_the_lowest_three_branches_in_100_nm_grains": 59, "lattice_thermal_diffusivity_mm2_per_s": 1.3, "isochoric_heat_capacity_MJ_per_m3_K": 3.18, "heat_carriers": {"median_free_path_nm": 18, "median_speed_km_per_s": 2.9, "median_lifetime_ps": 7.0, "percent_of_heat_capacity_that_carries_half_the_heat": 0.92}, "heat_carriers_along_the_best_direction": {"median_speed_km_per_s": 3.4, "median_lifetime_ps": 10, "percent_of_heat_capacity_that_carries_half_the_heat": 0.21}, "heat_carriers_along_the_worst_direction": {"median_speed_km_per_s": 1.7, "median_lifetime_ps": 5.6, "percent_of_heat_capacity_that_carries_half_the_heat": 0.96}, "frequency_below_which_heat_is_carried_cm-1": {"50%": 57, "90%": 181}, "percent_of_heat_by_frequency_cm-1": {"0 to 25": 13, "25 to 50": 23, "50 to 75": 29, "75 to 100": 10, "100 to 125": 4, "125 to 150": 5, "150 to 175": 5, "175 to 200": 4, "200 to 225": 3, "over 225": 4}, "percent_of_heat_by_branch": {"1": 28, "2": 16, "3": 24, "4": 4, "5": 3, "6": 2, "7 to 36": 23}, "modes_that_carry_the_most_heat": [{"branch": 1, "at": "q = (1/11, 0, 0)", "equivalent_wavevectors": 2, "frequency_cm-1": 12, "speed_km_per_s": 4.6, "lifetime_ps": 66, "percent_of_heat": 4.0}, {"branch": 3, "at": "q = (0, 1/5, 1/7)", "equivalent_wavevectors": 4, "frequency_cm-1": 56, "speed_km_per_s": 6.1, "lifetime_ps": 16, "percent_of_heat": 3.7}, {"branch": 1, "at": "q = (1/11, 1/5, 0)", "equivalent_wavevectors": 4, "frequency_cm-1": 18, "speed_km_per_s": 3.6, "lifetime_ps": 44, "percent_of_heat": 3.6}, {"branch": 3, "at": "q = (0, 0, 1/7)", "equivalent_wavevectors": 2, "frequency_cm-1": 52, "speed_km_per_s": 6.8, "lifetime_ps": 20, "percent_of_heat": 3.6}, {"branch": 3, "at": "q = (1/11, 0, −1/7)", "equivalent_wavevectors": 2, "frequency_cm-1": 44, "speed_km_per_s": 6.2, "lifetime_ps": 17, "percent_of_heat": 2.3}, {"branch": 3, "at": "q = (1/11, 1/5, 1/7)", "equivalent_wavevectors": 4, "frequency_cm-1": 66, "speed_km_per_s": 5.8, "lifetime_ps": 13, "percent_of_heat": 2.2}, {"branch": 3, "at": "q = (1/11, 0, 1/7)", "equivalent_wavevectors": 2, "frequency_cm-1": 64, "speed_km_per_s": 6.4, "lifetime_ps": 15, "percent_of_heat": 1.7}, {"branch": 3, "at": "q = (1/11, 1/5, −1/7)", "equivalent_wavevectors": 4, "frequency_cm-1": 52, "speed_km_per_s": 4.6, "lifetime_ps": 12, "percent_of_heat": 1.5}], "heat_capacity_weighted_anharmonic_linewidth_percent_of_frequency": 5.6, "that_linewidth_without_four_phonon_scattering_percent": 3.0, "cubic_forces_at_classical_thermal_displacements_percent_of_harmonic": 25, "four_phonon_percent_of_heat_carrying_phonons_scattering": 21, "tunnelling_percent_of_conductivity": 9}, "structure": {"cell": {"a": 5.174, "b": 8.957, "c": 6.569, "beta": 105.13}, "sites": [["Li", "2a", 0, 0, 0], ["Ag", "2d", 0, 0.5, 0.5], ["Ag", "4h", 0, 0.1682, 0.5], ["Ru", "4g", 0, 0.3331, 0], ["O", "4i", 0.4059, 0, 0.1684], ["O", "8j", 0.1187, 0.1742, 0.8318]], "relaxed_in": "r²SCAN", "starting_structure": "a measured one from the Crystallography Open Database"}, "ground_state": {"method": "r²SCAN", "program": "dft", "energy_above_hull_meV_per_atom": 0, "magnetic_order": "ferromagnetic", "kind_of_order_is_decided_in_this_method": false}, "notes_on_the_results": {"notes": ["The direction of the lowest principal value lies along b.", "The conductivity would be 42% higher without four-phonon scattering, and unchanged in the relaxation-time approximation.", "Our own correction for the longest sound waves, which phono3py's mesh samples poorly, gives 11% of the conductivity.", "The grains' walls are taken to scatter every phonon. The conductivity in grains includes 0.35 W/(m K) of tunnelling, which was calculated again with the walls' scattering added to the modes' widths. The values by axis within one grain include tunnelling.", "Tunnelling isn't calculated again for the mean values without four-phonon scattering and with one isotope of each element, but is held at 0.35 W/(m K).", "By the fitted force constants, the lowest optical mode at Γ is 81 cm⁻¹, moving the atoms mostly along a, with 51% of its kinetic energy on Ag (29% on Ag1 and 22% on Ag2), 37% on Ru and 12% on O; and the lowest mode of the waves that double the cell, at q = (0, 0, 1/2), is 36 cm⁻¹, moving the atoms mostly along a, with 68% of its kinetic energy on Ru and 30% on O (20% on O2). Under 40 cm⁻¹ the fit can be off by tens of cm⁻¹, and can hide a weak instability. A mode can be low because its atoms are heavy, so these shares needn't show which atom is held most loosely.", "At 600 K its phonons are strongly damped. Heat then also shifts their frequencies, which is left out, and can change the value by a third or more.", "A separate calculation of its harmonic spectrum, by frozen waves, found no imaginary mode at its own wavevectors.", "The remaining notes are on the crystal's structure and ground state.", "The magnetic order is undecided, since the lowest states are too close to rank with confidence.", "The ground state leaves out spin–orbit coupling, which is strong on Ru, and can change or remove the moments, and with them the order and any gap."]}, "run_times": {"this_property": ["Drawing of randomly displaced supercells: 2 s on 4 vCPUs (AMD EPYC).", "r²SCAN single point, 122 runs (spin-polarised): from 26 s (36 atoms, 40 k-points) to 2.5 min (60 atoms, 60 k-points) on 16 vCPUs, summing to 2.3 h.", "phono3py and FourPhonon, phonon Boltzmann transport with three-phonon scattering and randomly sampled four-phonon processes, after a fit of force constants to given forces (12 atoms, 770 three-phonon q-points): 6.4 min on 16 vCPUs (AMD EPYC).", "Together these used 38 vCPU-hours."]}}